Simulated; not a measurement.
{"formula": "NaLi2Ru6O12", "space_group": "P-6", "property": "electric field gradients and quadrupole couplings", "method": {"name": "r²SCAN", "program": "dft", "known_error": "In our tests on 74 crystals, none a known magnet or with a U, 83 quadrupole couplings lay typically 10% from the measured ones, but small ones can be far off, and in four salts with nearly degenerate d orbitals Fe's Mössbauer splittings were mostly 1.6 to 3 times too large."}, "notes": ["The gradients are for atoms at rest. Vzz is the tensor's principal value of largest size. A coupling is the size of eQVzz/h, for the isotope's tabulated quadrupole moment Q (Stone, IAEA, INDC(NDS)-0833, 2021). A site's number counts its element's sites in the structure's order.", "The gradients are those of the magnetic state, whose order, uneven filling of the orbitals or slight distortion can give a site a gradient or an asymmetry that the structure's symmetry forbids. Where it makes a site's atoms differ, the largest is given. An NQR line leaves out the hyperfine field of that order, which would split it.", "The remaining notes are on the crystal's structure and ground state.", "Without a U, r²SCAN can turn an insulating oxide or halide with moments into a metal.", "r²SCAN can give a metal moments that are too large, or that the real one lacks, and can choose the wrong order."], "caution": "Some of these results are doubtful; see the notes after them.", "values": {"sites": {"Na": {"Vzz_1e21_V_per_m2": 1.88, "asymmetry": 0.0, "Vzz_axis": "along c (towards a neighbouring Na)", "isotope": "23Na", "quadrupole_coupling_size_MHz": 4.72, "highest_NQR_line_MHz": 2.36}, "Li1": {"Vzz_1e21_V_per_m2": -0.12, "asymmetry": 0.0, "isotope": "7Li", "quadrupole_coupling_size_MHz": 0.114, "highest_NQR_line_MHz": 0.057}, "Li2": {"Vzz_1e21_V_per_m2": -0.12, "asymmetry": 0.0, "isotope": "7Li", "quadrupole_coupling_size_MHz": 0.118, "highest_NQR_line_MHz": 0.059}, "Ru1": {"Vzz_1e21_V_per_m2": 12.4, "asymmetry": 0.41, "isotope": "101Ru", "quadrupole_coupling_size_MHz": 138, "highest_NQR_line_MHz": 40.1}, "Ru2": {"Vzz_1e21_V_per_m2": -8.96, "asymmetry": 0.82, "isotope": "101Ru", "quadrupole_coupling_size_MHz": 99.6, "highest_NQR_line_MHz": 27.2}, "O1": {"Vzz_1e21_V_per_m2": -4.85, "asymmetry": 0.94, "isotope": "17O", "quadrupole_coupling_size_MHz": 3.0, "highest_NQR_line_MHz": 0.801}, "O2": {"Vzz_1e21_V_per_m2": 3.34, "asymmetry": 0.49, "isotope": "17O", "quadrupole_coupling_size_MHz": 2.07, "highest_NQR_line_MHz": 0.595}, "O3": {"Vzz_1e21_V_per_m2": -3.31, "asymmetry": 0.96, "isotope": "17O", "quadrupole_coupling_size_MHz": 2.05, "highest_NQR_line_MHz": 0.545}, "O4": {"Vzz_1e21_V_per_m2": -6.52, "asymmetry": 0.57, "isotope": "17O", "quadrupole_coupling_size_MHz": 4.04, "highest_NQR_line_MHz": 1.15}}}, "structure": {"cell": {"a": 9.425, "c": 2.743}, "sites": [["Na", "1a", 0, 0, 0], ["Li", "1c", "1/3", "2/3", 0], ["Li", "1f", "2/3", "1/3", 0.5], ["Ru", "3j", 0.0151, 0.3535, 0], ["Ru", "3k", 0.3608, 0.346, 0.5], ["O", "3j", 0.1112, 0.8061, 0], ["O", "3j", 0.5463, 0.4122, 0], ["O", "3k", 0.1323, 0.5382, 0.5], ["O", "3k", 0.2804, 0.103, 0.5]], "relaxed_in": "r²SCAN", "starting_structure": "a calculated one from the Materials Project"}, "ground_state": {"method": "r²SCAN", "program": "dft", "energy_above_hull_meV_per_atom": 46, "magnetic_order": "ferrimagnetic"}, "notes_on_the_results": {"notes": ["At Li1, Li2, Ru1, Ru2, O1, O2, O3 and O4, a coarser mesh of k-points may change the gradient by up to a quarter, or by 0.04 × 10²¹ V/m² where it is small.", "Where the asymmetry is near 1, Vzz's sign and axis say little.", "The remaining notes are on the crystal's structure and ground state.", "The crystal's relaxation moved far from the starting structure.", "The crystal's relaxation began in space group P-3 with 21 atoms in the primitive cell, and didn't keep that symmetry.", "Another structure of this formula, one from the Materials Project in space group P-1, lies 33 meV per atom below the crystal.", "The ground state leaves out spin–orbit coupling, which is strong on Ru, and can change or remove the moments, and with them the order and any gap."]}, "run_times": {"this_property": ["r²SCAN single point with electric field gradients, 2 runs (21 atoms, spin-polarised): 4.4 min (450 k-points) and 9.1 min (1,008 k-points) on 16 vCPUs (AMD EPYC)."]}}